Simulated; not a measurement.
{"formula": "MgZn2S3", "space_group": "Imm2", "property": "point defect", "of": {"defect": "Li on Mg's site"}, "method": {"name": "HSE06 supercell at one k-point, with the atoms held where r²SCAN left them after a search in PBEsol, and corrected for its size", "program": "VASP 6.6.1, with our DFT code for the band gap and the permittivities, and pydefect 0.10.1 for the correction", "known_error": "Only two deep acceptors' levels were checked, which were 0.06 and 0.13 eV deeper than measured; it binds localised holes less deeply than our study in r²SCAN, by up to 2 eV in the widest gaps."}, "notes": ["Charges from +1 to −1 were calculated, in a supercell of 48 atoms whose images lie 9.5 Å apart. There, at one mean-value k-point, away from Γ, VASP relaxed ten defect structures with PBEsol, and then, with r²SCAN, the best at each charge that the defect held. A relaxation stops, often at its first step in the second functional, once it is predicted to gain under 4 meV more in the first or 8 meV in the second, and that gain is counted. One that runs out of steps may have up to 50 meV left. The size correction (after Kumagai and Oba) uses a static permittivity of 7.7 to 7.9 by axis.", "This Li has no valence electron left to give once the defect's charge is −1, so at +1 the further holes are on the host's atoms. Only the nearest neighbours are listed, so longer bonds may be left out.", "The remaining notes are on the crystal's structure and ground state.", "The gap in r²SCAN is typically 20 to 30% too narrow, by our tests."], "caution": "Some of these results are doubtful; see the notes after them.", "structure": {"cell": {"a": 3.869, "b": 11.63, "c": 5.489}, "sites": [["Mg", "2a", 0, 0, 0], ["Zn", "4d", 0, 0.3315, 0.001], ["S", "2b", 0, 0.5, 0.2335], ["S", "4d", 0, 0.1716, 0.2585]], "relaxed_in": "r²SCAN", "starting_structure": "a calculated one from the Alexandria database"}, "values": {"host_band_gap_eV": 3.69, "stable_charges": null, "transition_levels": [{"charges": "+1/-1", "above_valence_band_eV": null, "below_conduction_band_eV": null}]}, "ground_state": {"method": "r²SCAN", "program": "our DFT code", "energy_above_hull_meV_per_atom": 21, "magnetic_order": "none"}, "notes_on_the_results": {"notes": ["VASP then ran HSE06 on three of the defect's structures and on the perfect cell, with the atoms held. Those are the states that were stable in r²SCAN or might become so, and the hybrid hasn't tested any other charge. The valence-band top is the perfect cell's highest level, moved by r²SCAN's step from its k-point to the true top, and the gap of 3.7 eV is HSE06's by our DFT code.", "As the Fermi level rises through the gap, the defect's charge seems to go from +1 to −1. (+1/−1) isn't settled: at a charge of 0, the study in r²SCAN, with self-interaction taken out, traps its hole, and the hybrid binds it less than that study does, and by under 0.6 eV if at all, on a structure from that study. Whatever that state's energy, the charges +1 and −1 cross 0.26 eV above the valence-band top and 3.43 eV below the conduction-band bottom, so the acceptor level is at least that deep. The charge of +1 may not be stable at all, since the state at a charge of 0 may lie lower.", "Counting from the valence-band top, the study from r²SCAN's energies, in the same gap, has (0/−1) at 0.61 eV. That study's energy at a charge of 0 isn't plain r²SCAN's, whose self-interaction tends to spread a carrier. The trapped hole's energy is taken from its orbital, as calculated in the same structure without that carrier.", "At a charge of −1, it has 4 S at 2.38 to 2.42 Å, where Mg had 4 S at 2.44 Å. At a charge of +1, it has 4 S at 2.29 to 2.41 Å, where Mg had 4 S at 2.44 Å, and lies 0.4 Å off the site, and 2 S atoms have moved 0.9 Å off their sites, and two S have formed a bond of 2.13 Å.", "With self-interaction taken out, the study in r²SCAN traps a hole 0.61 eV from the valence-band top, at a charge of 0. Methods can differ by half an eV or more on such a carrier, even on one structure.", "These further numbers aren't settled. A state at a charge of 0 isn't counted, since a carrier is bound less than in r²SCAN with its self-interaction taken out. If it is counted, then by HSE06's own states, at +1, 0 and −1, the metastable (0/−1) lies 0.23 eV above the valence-band top.", "No starting structure put a second hole into the first one's distortion, so a state with two may lie lower than any here, which would deepen its level or add one.", "HSE06 often makes so wide a gap too narrow, by a few tenths of an eV or, in the widest, by over 2 eV, so levels may lie further from one edge or both than is given, and one just inside the true gap may be missed.", "Another form of this crystal is 4 meV per atom lower, so this one may be unstable to a distortion that this supercell can't hold."]}, "run_times": {"this_property": ["Our DFT code, r²SCAN single point (6 atoms, 72 k-points): 8 s on 4 vCPUs (AMD EPYC).", "Our DFT code, HSE06 single point (6 atoms, 48 k-points): 18 s on 16 vCPUs (AMD EPYC).", "Our DFT code, r²SCAN single point with band energies (6 atoms, 144 k-points, bands at 4 k-points): 8 s on 4 vCPUs (AMD EPYC).", "Our DFT code, r²SCAN DFPT Γ-point phonons, permittivity and Born charges with their ground state (6 atoms, 72 k-points, further k-points of its own for the field's response): 30 s on 4 vCPUs (AMD EPYC).", "pydefect, finite-size charge corrections, 18 runs: 2 to 3 s each on 4 vCPUs, summing to 37 s.", "Its runs, timed or not, include those on the perfect crystal, and the semilocal search for the defect's structures."]}}